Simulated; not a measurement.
{"formula": "Mn3GeBr8", "space_group": "R-3m", "property": "refractive index and optical absorption", "method": {"name": "r²SCAN+U+rVV10 by independent particles, moved to HSE06's gap, without excitons, local fields, phonons or spin–orbit coupling", "program": "dft", "known_error": "We have no test on magnets, and in our tests on 54 other crystals with direct gaps over 1.2 eV, it missed the refractive index measured below the gap by 3% on average."}, "notes": ["In a magnet one shift for all transitions is crude, and those within an ion's own shell, which colour many such crystals, are missing. Local fields would lower the index and the absorption most for light polarised perpendicular to its layers. In our tests on four layered semiconductors, that index less the one within the layers was 0.2 to 0.6 too high, so a large birefringence may be half the real one, and a small one many times too small or of the wrong sign.", "The onsets share the error of HSE06's gap. We have no test on such magnets, and in our tests on 44 magnetic insulators of 3d metals HSE06 missed the measured gap by 0.7 eV on average.", "The remaining notes are on the crystal's structure and ground state.", "In our tests on five chlorides and bromides, the gap in r²SCAN with a U was up to 1.5 eV too narrow.", "r²SCAN+U+rVV10 can choose the wrong magnetic order, or give one to a crystal that really has none."], "values": {"refractive_index_at_long_wavelengths": 2.08, "electronic_permittivity": 4.32, "refractive_index_at_589_nm": 2.15, "refractive_index_at_589_nm_by_polarisation": {"across c": 2.18, "along c": 2.1}, "birefringence_at_long_wavelengths": 0.072, "birefringence_at_589_nm": 0.086, "abbe_number": 19, "onset_of_direct_absorption_at_1_per_μm_eV": 4.08, "onset_above_band_gap_eV": 0.29, "onset_of_direct_absorption_at_10_per_μm_eV": 4.23, "direct_absorption_at_589_nm_per_μm": 0, "efficiency_of_an_ideal_solar_cell_0.5_μm_thick_by_direct_absorption_percent": 0.0}, "structure": {"cell": {"a": 7.806, "c": 18.801}, "sites": [["Mn", "9d", 0.5, 0, 0.5], ["Ge", "3b", 0, 0, 0.5], ["Br", "6c", 0, 0, 0.2469], ["Br", "18h", 0.1615, 0.8385, 0.0848]], "relaxed_in": "r²SCAN+U+rVV10 (U = 1.7 eV on Mn)", "starting_structure": "a calculated one from the Alexandria database"}, "ground_state": {"method": "r²SCAN+U+rVV10", "program": "dft", "energy_above_hull_meV_per_atom": 7, "magnetic_order": "antiferromagnetic"}, "notes_on_the_results": {"notes": ["Every transition is moved up by 0.57 eV, which makes the least direct gap 3.92 eV, as in HSE06. The band gap in HSE06 is 3.79 eV, and without phonons nothing is absorbed between the two.", "The transition across r²SCAN+U+rVV10's least direct gap is weak: its Kane energy 2|p|²/m is 0.12 eV, as a mean over polarisations (0.15 across c and 0.05 along c). The first transition at that point whose mean Kane energy is 1 eV or more lies 0.22 eV higher.", "Some polarisation reaches 1 per μm at 4.04 eV, and at 4.13 eV all of them do, a spread of 0.09 eV. By axis, it is first reached at 4.04 eV across c and 4.13 eV along c.", "Up to 11 eV, the mean ε₂, smoothed by 0.1 eV, has 5 peaks, of which the lowest in energy and the most prominent are 3.3 at 4.5 eV, 3.4 at 5.0 eV, 6.3 at 6.6 eV and 5.6 at 7.7 eV.", "The remaining notes are on the crystal's structure and ground state.", "The crystal's relaxation began in space group C2/m with 12 atoms in the primitive cell, and ended within 0.03 Å of the higher symmetry of space group R-3m."]}, "run_times": {"this_property": ["HSE06 single point with band energies (24 atoms, 15 k-points, bands at 7 k-points, spin-polarised): 91 s on 32 vCPUs (Intel Xeon).", "r²SCAN+U+rVV10 single point with independent-particle optics (24 atoms, 64 k-points, 263 bands, k·p interpolation between the k-points, spin-polarised): 4.2 min on 16 vCPUs (Intel Xeon).", "r²SCAN+U+rVV10 single point with independent-particle optics (24 atoms, 64 k-points, 1 k-point for the optics, 81 empty bands, spin-polarised): 79 s on 16 vCPUs (Intel Xeon).", "Together these used 2.3 vCPU-hours."]}}